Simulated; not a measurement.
{"step": "CH3CH2CH2C* → CH3CH2CHC* + H*", "face": "CoSi₂(110)", "about": "Part of a network of reactions for the thermal atomic layer deposition of CoSi2 on itself. The slab was cut from the crystal at rev-vdW-DF2's lattice (a = 5.349 Å), and is 7.6 Å thick, with its lowest 60% of atoms held and Co and Si outermost. In rev-vdW-DF2 its surface energy is 16% above that of the lowest face that was tried, (111), at chemical potentials midway between those of the film's equilibria with its two neighbouring solids. In rev-vdW-DF2's tests of this slab with Cl, CO and an adatom, a finer k-mesh than the energies' moved an energy of adsorption by up to 0.03 eV (1.8%), a wider cell (where the site was the same) by 0.02 eV (1.3%), and more held layers by 0.03 eV (1.8%), where the percentages are of those energies' mean size.", "method": "Plane-wave PAW DFT in our DFT code. rev-vdW-DF2 made the structures and vibrations, from starts that learned potentials proposed, and r²SCAN+rVV10, optB88-vdW and RPBE are single points on those structures. optB88-vdW is close kin to rev-vdW-DF2, so their agreement shows little, and RPBE has no dispersion, so it binds large fragments too weakly. A star marks what is adsorbed. Each fragment is alone in its cell on a clean face, where a film that grows is crowded and rough. Energies are electronic, with no zero-point energy unless they say so. The slab is Co30Si60, with its lowest 54 atoms held, in a cell of 1.21 nm² by 25 Å, with a dipole correction. Its k-mesh is 2×2 shifted for structures and 3×3 shifted for energies, which are extrapolated from a Gaussian smearing of 0.2 eV. Each energy had a search for lower electronic states. rev-vdW-DF2's also tested for a magnet, and the other methods have spin only where it found one. Wavenumbers are with the slab held still, so by the reduced mass the stretch of a bond to one of its atoms is too low, by up to about half where that atom is much the lighter. Reactants and products are each at their lowest found, and apart, from runs that aren't among those timed here. Atoms count as bonded within 1.22 times the sum of their covalent radii plus 0.1 Å, and hollows of different stacking aren't told apart.", "search": "The learned potential PET-MAD began 18 scans and 40 guesses with the bonds half made, and refined the lowest, which it also tried at 24 other places. Another learned potential climbed from 32 copies of the lowest tops. DFT tried 3 of the lowest paths, and a lower one may exist. Moves between sites and conformers are taken to be faster than the step. One calculator jumped between all these structures, which is the likely cause of any warning on its trajectory's energy.", "known_errors": ["Against 15 barriers of small molecules on Ru, Rh, Ir and NiAl, derived from measurements (three are those of functionals that match molecular beams, one of them RPBE), the mean absolute error was 0.41 eV (46% of the mean size) in rev-vdW-DF2, 0.50 (55%) in r²SCAN+rVV10, 0.35 (39%) in optB88-vdW and 0.16 (18%) in RPBE. On average rev-vdW-DF2 put the 7 from the gas 0.56 eV (77%) too low, the 5 splittings on the surface 0.29 eV (31%) too low and the 3 recombinations 0.28 eV (22%) too high. In rev-vdW-DF2, 29 differences between them of over 0.2 eV (0.87 on average) were 58% off, and 86% had the right sign. So rev-vdW-DF2 missed our pass mark (0.2 eV and 25%, with differences under 50% off and 85% right in sign). RPBE met it. Trends between faces are barely tested. No measured case had a halogen, a precursor or a large ligand, or was on Mo or a silicide.", "A random 162 steps were searched again on PET-MAD alone, about three times as hard and from another seed. In rev-vdW-DF2 its top was over 0.1 eV lower (about 14% of a typical barrier) in 24, and that much higher in 11. Only 10 of the lower ones were converged saddles that lead to the products, and those were at most 0.5 eV lower.", "As a test of the program alone, VASP made r²SCAN+rVV10 single points on the same structures for 1099 steps of smaller fragments without spin. Its barriers differed from our DFT code's by a mean 0.004 eV (0.6% of their mean size), and by at most 0.03."], "outcome": "The top is a saddle that was converged on DFT's forces, with a negative curvature along its mode. DFT relaxations from its two sides gave the structures before and after it. Those could stop at 0.05 eV/Å, so either may be a shelf and no true minimum.", "top_above_the_reactants_eV": {"rev-vdW-DF2": 0.84, "r²SCAN+rVV10": 0.86, "optB88-vdW": 0.9, "RPBE": 1.02, "range": "0.18 eV, 20% of their mean size (0.06 eV without RPBE)"}, "reaction_energy_eV": {"rev-vdW-DF2": 0.4, "r²SCAN+rVV10": 0.53, "optB88-vdW": 0.27, "RPBE": 0.36, "range": "0.26 eV, 67% of their mean size (0.26 eV without RPBE)", "signs": "agree"}, "rates": {"about": "By transition-state theory, at kT/h over the highest in free energy of the top and the two sides, with no tunnelling, diffusion or count of equivalent paths. Where two fragments meet, a constant is per site, and is to be multiplied by both coverages. The adsorbate's atoms vibrate harmonically on a rigid slab, with imaginary modes and those under 50 cm⁻¹ raised to that, which understates the entropy of what is loosely bound.", "°C": [200, 300, 400], "forward": {"rev-vdW-DF2_zero_point_change_to_the_top_eV": -0.15, "rev-vdW-DF2_prefactor_over_the_top_at_300_°C_per_s": "2.0e+12", "log10_rate_constant_per_s": {"rev-vdW-DF2": [4.9, 6.2, 7.2], "r²SCAN+rVV10": [4.6, 6.0, 7.0], "optB88-vdW": [4.2, 5.7, 6.7], "RPBE": [2.9, 4.6, 5.8], "range": [2.0, 1.6, 1.4], "range_without_RPBE": [0.7, 0.5, 0.5]}}, "backward": {"rev-vdW-DF2_zero_point_change_to_the_top_eV": -0.02, "rev-vdW-DF2_prefactor_over_the_top_at_300_°C_per_s": "1.3e+12", "log10_rate_constant_per_s": {"rev-vdW-DF2": [7.7, 8.5, 9.0], "r²SCAN+rVV10": [8.8, 9.4, 9.8], "optB88-vdW": [5.6, 6.8, 7.6], "RPBE": [5.3, 6.5, 7.4], "range": [3.5, 2.9, 2.4], "range_without_RPBE": [3.2, 2.6, 2.2]}}}, "in_rev-vdW-DF2": {"apart": {"CH3CH2CH2C*": "C to 2 Co and 2 Si", "CH3CH2CHC*": "C to 2 Si", "H*": "H to 1 Co and 1 Si"}, "along_the_path": {"before": {"eV_against_the_top_on_the_structures_mesh": -0.83, "parting_C2–H3_Å": 1.1, "bonded": "C to 2 Co and 2 Si"}, "top": {"eV_against_the_top_on_the_structures_mesh": 0.0, "parting_C2–H3_Å": 1.72, "bonded": "C to 2 Co and 2 Si; C to 1 Co; H to 1 Co"}, "after": {"eV_against_the_top_on_the_structures_mesh": -0.19, "parting_C2–H3_Å": 2.37, "bonded": "C to 2 Co and 2 Si; C to 1 Co; H to 1 Co and 1 Si"}}, "at_the_top": {"bonds_to_the_slab_Å": {"C1–Si(s)": [1.88, 1.9], "C1–Co(s)": [2.0, 2.09], "C2–Co(s)": [2.13], "H3–Co(s)": [1.53]}, "own_bonds_Å": {"C1–C2": 1.45, "C2–C5": 1.51, "C5–C8": 1.53}, "bader_charge_e": -1.56, "bader_charges_e": {"C1": -1.54, "C2": -0.05, "C5": 0.06, "C8": 0.03}, "work_function_eV": {"clean": 5.09, "with_it": 4.54}, "d_band_centre_of_the_bonded_atoms_when_clean_eV": -1.17, "largest_move_of_a_slab_atom_Å": 0.32, "wavenumbers_cm-1": "737i 74 84 128 222 234 286 388 484 495 541 618 766 874 997 1027 1068 1099 1190 1234 1276 1348 1365 1410 1445 1448 1836 2899 2935 2948 2975 2996 3018", "structure_Å": "C1 0.00 0.00 0.97; C2 -0.20 0.89 2.09; H3 -0.27 2.49 1.46; H4 0.72 1.23 2.59; C5 -1.38 0.79 3.03; H6 -2.27 0.45 2.48; H7 -1.13 -0.02 3.76; C8 -1.68 2.08 3.78; H9 -0.78 2.44 4.32; H10 -2.48 1.93 4.52; H11 -2.00 2.87 3.09; Co(s) -0.57 1.74 0.16; Co(s) 0.63 -1.77 0.06; Si(s) 1.59 0.37 -0.01; Si(s) -1.48 -0.64 0.00"}}, "run_times": ["a search for a fragment's poses with the learned potential PET-MAD (101 atoms): 1,384 s on 16 vCPUs (Intel Xeon).", "a search for a step's saddles with the learned potential PET-MAD (101 atoms): 1,613 s on 16 vCPUs (Intel Xeon).", "rev-vdW-DF2 search for a saddle and its ends in our DFT code, with the learned potential PET-MAD choosing the steps (101 atoms): 845 s on 16 vCPUs (AMD EPYC).", "rev-vdW-DF2 relaxation of a slab in our DFT code (90 atoms): 25 s on 16 vCPUs (AMD EPYC).", "rev-vdW-DF2 single point on a slab in our DFT code, with a search for lower electronic states, 3 runs (90 to 101 atoms): 59 to 507 s each on 16 vCPUs (AMD EPYC, Intel Xeon).", "r²SCAN+rVV10 single point on a slab in our DFT code, with a search for lower electronic states, 2 runs (90 to 101 atoms): 132 to 178 s each on 16 vCPUs (AMD EPYC).", "optB88-vdW single point on a slab in our DFT code, with a search for lower electronic states, 2 runs (90 to 101 atoms): 106 to 154 s each on 16 vCPUs (Intel Xeon).", "RPBE single point on a slab in our DFT code, with a search for lower electronic states, 2 runs (90 to 101 atoms): 38 to 74 s each on 16 vCPUs (AMD EPYC, Intel Xeon).", "searches for saddles and their ends with a learned potential, and not DFT (101 atoms): 22 s on one shared H100.", "rev-vdW-DF2 force constants of an adsorbate by finite differences in our DFT code, 2 runs (101 atoms): 617 to 1,903 s each on 16 vCPUs (AMD EPYC, Intel Xeon)."]}